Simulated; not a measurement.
{"formula": "Rb2Te", "space_group": "Pnma", "property": "orbital make-up of the electronic states", "method": {"name": "r²SCAN+rVV10, with Löwdin's projections of the states", "program": "our DFT code", "known_error": "In our tests on 61 crystals, our DFT code and VASP agreed within 0.05 eV on a centre and 1 point on a share nine times in ten, but another choice of orbitals often changes a share by 10 to 60% of itself, and typically moves a centre by 0.1 eV, or by 0.3 for an early metal's d and 0.7 for a metal's p."}, "notes": ["Our DFT code projects the states on free atoms' orbitals, made orthogonal by Löwdin's method, and our own script averages over energy, so counts and shares are approximate.", "A shell's centre is the mean energy of the middle 80% of its filled states, over all its element's atoms, and its marks are the means around their 10% and 90% points. Its count includes its share of the bonds, so a formally empty shell has one too.", "Energies are from the valence-band top, and states are counted down to −17 eV. A shell may have gaps between its marks, so its centre is a mean and needn't be a level. Weight in a distant band can pull a mark far out, and the centre too.", "The shares of the highest filled and the lowest empty state are means over any states that are degenerate with them. Those within 0.3 eV can differ, since a flatter band nearby can outweigh that state.", "These states are calculated without spin–orbit coupling, which would split Rb 4p and Te 5p.", "The remaining notes are on the crystal's structure and ground state.", "The gap in r²SCAN+rVV10 is typically 20 to 30% too narrow, by our tests.", "With spin–orbit coupling a gap in r²SCAN+rVV10 is usually too narrow, so it needn't be nearer the real one than the gap without."], "caution": "Some of these results are doubtful; see the notes after them.", "values": {"filled_shells": {"Rb 4p": {"electrons_per_atom": 6.0, "centre_eV": -11.05, "lower_mark_eV": -11.3, "upper_mark_eV": -10.8}, "Te 5s": {"electrons_per_atom": 1.8, "centre_eV": -8.72, "lower_mark_eV": -9.3, "upper_mark_eV": -8.7}, "Te 5p": {"electrons_per_atom": 5.4, "centre_eV": -0.37, "lower_mark_eV": -0.8, "upper_mark_eV": -0.1}}, "shares_within_0.3_eV_of_the_valence_band_top_percent": {"Te 5p": 95, "the rest": 5}, "shares_within_0.3_eV_of_the_conduction_band_bottom_percent": {"Te 5s": 20, "Te 5p": 5, "the rest": 75}, "shares_of_the_highest_filled_state_percent": {"Te 5p": 97, "the rest": 3}, "shares_of_the_lowest_empty_state_percent": {"Te 5s": 22, "the rest": 78}}, "structure": {"cell": {"a": 8.861, "b": 5.542, "c": 10.986}, "sites": [["Rb", "4c", 0.0311, 0.25, 0.1794], ["Rb", "4c", 0.1536, 0.25, 0.5713], ["Te", "4c", 0.2467, 0.25, 0.8849]], "relaxed_in": "r²SCAN+rVV10", "starting_structure": "a calculated one from the Open Quantum Materials Database"}, "ground_state": {"method": "r²SCAN+rVV10", "program": "our DFT code", "energy_above_hull_meV_per_atom": 0, "magnetic_order": "none"}, "notes_on_the_results": {"notes": ["The highest energy at which Rb 4p holds most of the states is −10.79 eV, and the next band begins 1.80 eV above that.", "The rest of the states lies in shells that aren't named, such as most elements' outer s, or in no orbital, as between the atoms. At the conduction-band bottom it is so large that the named shells are a poor description. Most metals' empty p shells aren't projected on, so their neighbours' counts and shares take in part of that weight."]}, "run_times": {"this_property": ["Our DFT code, r²SCAN+rVV10 single point with density of states (12 atoms, 45 k-points, 350-point k-mesh for the density of states): 32 s on 16 vCPUs (AMD EPYC)."]}}